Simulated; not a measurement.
{"formula": "TaPd12Cu6", "space_group": "R-3", "property": "relaxed structure and formation energy", "method": {"name": "r²SCAN", "program": "dft", "known_error": "On alloys and other crystals with few anions or none in our tests, it missed measured formation enthalpies by 0.05 eV per atom and volumes by 1.5% on average. Its competing phases and elements may have used any of our builds. Put on one zero, their energies agreed within 0.13 meV per atom in nine of ten, but about one magnetic run in fifty ended in another state."}, "notes": ["A learned potential took the relaxation's first steps, and DFT finished it. No distortion of lower symmetry was looked for, except any that an order of spins or orbitals brings, so the crystal may be unstable against one.", "The values with spin–orbit coupling rest on a further run, with no atom moved. All the others leave it out.", "The hull is built from a list of measured and predicted phases of these elements, in the same method. Most of those were relaxed by a learned potential and then loosely by DFT, which in a few left the potential's cell as it was.", "In our tests the cohesive energies of 22 transition metals missed by 0.4 eV per atom on average, and a compound carries its elements' errors in proportion.", "The states at the Fermi level are averaged over about 0.1 eV.", "A label such as Pd1 counts that element's sites, in the structure's order.", "The formation energy is relative to bcc Ta, fcc Pd (ferromagnetic in r²SCAN, unlike the real metal; the moments lower that metal by about 10 meV per Pd atom) and fcc Cu.", "Our list of phases has no other structure of this formula, so none was compared."], "values": {"formation_energy_eV_per_atom": -0.185, "energy_above_hull_meV_per_atom": 33, "cohesive_energy_eV_per_atom": 4.42, "band_gap_eV": 0.0, "states_at_fermi_level_per_eV_per_atom": 0.36, "unenhanced_sommerfeld_coefficient_mJ_per_K2_per_mol_of_atoms": 0.84, "density_g_per_cm3": 11.45, "volume_Å3_per_atom": 14.04, "magnetic_order": "none", "formation_energy_with_spin_orbit_eV_per_atom": -0.184, "band_gap_with_spin_orbit_eV": 0.0, "states_at_fermi_level_with_spin_orbit_per_eV_per_atom": 0.36, "dimensions_of_bonding": 3, "is_polar": false, "nearest_neighbours_Å": {"Pd–Cu": 2.66, "Ta–Pd": 2.73}, "neighbours": {"Ta": "12 Pd at 2.73 Å [cuboctahedron]", "Pd1": "4 Cu (2 at 2.66, 1 at 2.74 and 1 at 2.75 Å), 7 Pd at 2.67 to 2.78 Å and 1 Ta at 2.73 Å [cuboctahedron]", "Pd2": "5 Cu at 2.66 to 2.71 Å, 6 Pd at 2.67 to 2.78 Å and 1 Ta at 2.73 Å [cuboctahedron]", "Cu": "9 Pd at 2.66 to 2.75 Å and 3 Cu (1 at 2.70 and 2 at 2.71 Å) [cuboctahedron]"}, "shortest_distances_of_other_pairs_Å": {"Ta–Cu": 3.81}, "lowest_mixture_of_other_formulas": [{"formula": "Pd3Cu4", "space_group": "R-3", "share_of_atoms": 0.536, "formation_energy_eV_per_atom": -0.121, "structure_is_from": "Alexandria"}, {"formula": "TaPd8", "space_group": "I4/mmm", "share_of_atoms": 0.388, "formation_energy_eV_per_atom": -0.328, "structure_is_from": "OQMD"}, {"formula": "TaPd6Cu", "space_group": "P4/mmm", "share_of_atoms": 0.077, "formation_energy_eV_per_atom": -0.337, "structure_is_by_analogy": true}], "energy_above_that_mixture_meV_per_atom": 33}, "structure": {"cell": {"a": 11.756, "c": 6.686}, "sites": [["Ta", "3a", 0, 0, 0], ["Pd", "18f", 0.0135, 0.1401, 0.6672], ["Pd", "18f", 0.0672, 0.5613, 0.6708], ["Cu", "18f", 0.035, 0.2811, 0.3273]], "relaxed_in": "r²SCAN", "before_relaxation": {"source": "a calculated one from the Alexandria database", "space_group": "R-3", "cell": {"a": 11.892, "c": 6.77}, "sites": [["Ta", "3a", 0, 0, 0], ["Pd", "18f", 0.0138, 0.1401, 0.6673], ["Pd", "18f", 0.0675, 0.5614, 0.6706], ["Cu", "18f", 0.035, 0.281, 0.3277]]}}, "notes_on_the_results": {"notes": ["No lower state came from starting with parallel spins."]}, "run_times": {"relaxation_and_ground_state": ["The learned potential PET-MAD, first guess at the structure, which DFT may not use (19 atoms): 16 s on 4 vCPUs (Intel Xeon).", "r²SCAN single point, 2 runs (19 atoms): 29 s (135 k-points, light settings) and 35 s (32 k-points, spin-polarised) on 4 vCPUs (Intel Xeon).", "r²SCAN single point, 3 runs (19 atoms): from 11 s (135 k-points, spin-polarised, light settings) to 23 s (392 k-points) on 16 vCPUs (Intel Xeon), summing to 49 s.", "r²SCAN relaxation (19 atoms, 175 k-points, 5 steps): 20 s on 16 vCPUs (Intel Xeon).", "r²SCAN single point with band energies (19 atoms, 200 k-points, bands at 154 k-points): 32 s on 16 vCPUs (Intel Xeon).", "r²SCAN single point with density of states (19 atoms, 80 k-points, 640-point k-mesh for the density of states): 14 s on 16 vCPUs (Intel Xeon).", "r²SCAN+SOC single point with density of states (19 atoms, 80 k-points, 640-point k-mesh for the density of states): 72 s on 16 vCPUs (Intel Xeon).", "Together these used 55 vCPU-minutes."]}}